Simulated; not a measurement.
{"formula": "SrSiTeO6", "space_group": "P-31c", "property": "effective masses", "method": {"name": "r²SCAN without spin–orbit coupling or phonons, as the bare bands' conductivity masses, averaged over each edge's carriers at 300 K", "program": "The DFT code and BoltzTraP2 26.3.1", "known_error": "We have no test on bands as narrow as its holes', whose masses depend strongly on the functional, and whose real carriers often hop as small polarons, while in our tests the electrons' masses of 12 semiconductors were 8% off HSE06's."}, "notes": ["A carrier's mass is the harmonic mean over directions.", "The distance to the next band is the least at one k-point, among the states within 0.1 eV of the edge.", "Coordinates of k are in the reciprocal axes of the conventional cell.", "The remaining notes are on the crystal's structure and ground state.", "The gap in r²SCAN is typically 20 to 30% too narrow, by our tests."], "caution": "Some of these results are doubtful; see the notes after them.", "structure": {"cell": {"a": 4.953, "c": 10.873}, "sites": [["Sr", "2b", 0, 0, 0], ["Si", "2c", "1/3", "2/3", 0.25], ["Te", "2d", "2/3", "1/3", 0.25], ["O", "12i", 0.0189, 0.3913, 0.1542]], "relaxed_in": "r²SCAN", "starting_structure": "a calculated one from the Alexandria database"}, "values": {"electron_mass_mₑ": 0.59, "electron_masses_by_direction_mₑ": {"in the ab plane": 0.49, "along c": 1.1}, "electron_density_of_states_mass_mₑ": 0.6, "effective_density_of_conduction_states_at_300_K_per_cm3": 1.2e+19, "conduction_bottom_at": "Γ", "distance_to_the_next_conduction_band_eV": 0.31, "hole_mass_mₑ": 8.0, "hole_masses_by_direction_mₑ": {"in the ab plane": 8.9, "along c": 6.7}, "hole_density_of_states_mass_mₑ": 20, "effective_density_of_valence_states_at_300_K_per_cm3": 2.2e+21, "valence_top_at": "near k = (0.32, 0.32, 0.44)", "distance_to_the_next_valence_band_eV": 0.0}, "ground_state": {"method": "r²SCAN", "program": "dft", "energy_above_hull_meV_per_atom": 8, "magnetic_order": "none"}, "notes_on_the_results": {"notes": ["HSE06 puts the valence top near k = (0.25, 0.25, 0.5), so the holes' masses may differ from these."]}, "run_times": {"this_property": ["r²SCAN single point with band energies, 2 runs (18 atoms, 48 k-points): 7 s (bands at 1 k-point) and 15 s (bands at 40 k-points) on 4 vCPUs (AMD EPYC).", "r²SCAN single point with band energies, 4 runs (18 atoms, 48 k-points): from 12 s (bands at 320 k-points) to 18 s (bands at 246 k-points) on 16 vCPUs (AMD EPYC), summing to 60 s.", "BoltzTraP2, band interpolation and Boltzmann transport (18 atoms, 9 bands, 447 irreducible k-points): 8 s on 4 vCPUs (AMD EPYC).", "Together these used 18 vCPU-minutes."]}}